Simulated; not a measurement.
{"series": "The ions of Rh(O)X, in the gas", "what_changes": "the ligand X", "about": "These values are gathered from the members' own records, and the series may have further members that aren't given here. A pair of members is compared in the methods that have both. The methods disagree on it if two put it in opposite orders, each by more than any stated margin, and it's otherwise too close to tell if one is within that margin. Signs are counted likewise. A percentage is null where the mean size is within the margin. Agreement between methods doesn't show that they're right.", "quantities": [{"quantity": "the vertical ionisation energy, in eV", "methods_and_checks": ["Single points in PySCF, in a triple-zeta basis with diffuse functions (quadruple zeta for CCSD(T)), on ωB97X-D3(BJ) structures, with a shared spin–orbit shift and, unless the value is vertical, zero-point energy. A member may never have been made. The check that follows covers only the members that are marked as within it. On 24 measured vertical ionisation energies of transition metals' compounds (d⁰ and d¹⁰ halides and oxides, metallocenes and two carbonyls), ωB97M-V is off by a mean of 0.22 eV (2.3%), which passes the limit of 5% that was set beforehand, as do its trends."], "members": [{"member": "Rh(O)H (X = H)", "ωB97M-V": 9.3, "PBE0-D3(BJ)": 9.23, "r²SCAN-D4": 9.17, "B2GP-PLYP-D3(BJ)": 9.58, "CCSD(T)": 9.29}, {"member": "RhOF (X = F)", "note": "In the reference determinant of CCSD(T), RhOF⁺ at the neutral's structure is a mixture of spins (⟨S²⟩ is 1.25, against 0.75 for a pure doublet), which makes CCSD(T) and B2GP-PLYP-D3(BJ) less sure.", "ωB97M-V": 10.68, "PBE0-D3(BJ)": 10.58, "r²SCAN-D4": 10.23, "B2GP-PLYP-D3(BJ)": 11.26, "CCSD(T)": 10.43}, {"member": "RhOCl (X = Cl)", "note": "In ωB97M-V, RhOCl⁺ at the neutral's structure is a mixture of spins (⟨S²⟩ is 0.91, against 0.75 for a pure doublet), and no energy is corrected for that.", "ωB97M-V": 10.13, "PBE0-D3(BJ)": 10.02, "r²SCAN-D4": 9.81, "B2GP-PLYP-D3(BJ)": 10.42, "CCSD(T)": 10.05}, {"member": "RhOBr (X = Br)", "note": "In ωB97M-V, RhOBr⁺ at the neutral's structure is a mixture of spins (⟨S²⟩ is 1.57, against 0.75 for a pure doublet), and no energy is corrected for that.", "ωB97M-V": 9.88, "PBE0-D3(BJ)": 9.76, "r²SCAN-D4": 9.54, "B2GP-PLYP-D3(BJ)": 10.14, "CCSD(T)": 9.84}, {"member": "RhOI (X = I)", "note": "In ωB97M-V, RhOI⁺ at the neutral's structure is a mixture of spins (⟨S²⟩ is 1.68, against 0.75 for a pure doublet), and no energy is corrected for that.", "ωB97M-V": 9.18, "PBE0-D3(BJ)": 9.16, "r²SCAN-D4": 8.99, "B2GP-PLYP-D3(BJ)": 9.35, "CCSD(T)": 9.18}, {"member": "RhO(OH) (X = OH, hydroxo)", "note": "In the reference determinant of CCSD(T), RhO(OH)⁺ at the neutral's structure is a mixture of spins (⟨S²⟩ is 1.17, against 0.75 for a pure doublet), which makes CCSD(T) and B2GP-PLYP-D3(BJ) less sure.", "ωB97M-V": 9.54, "PBE0-D3(BJ)": 9.48, "r²SCAN-D4": 9.32, "B2GP-PLYP-D3(BJ)": 9.98, "CCSD(T)": 9.5}], "agreement": {"margin": 0.05, "all methods": {"on_each_member's_sign": {"agree": 6, "disagree": 0}, "on_each_pair's_order": {"agree": 15, "disagree": 0}}, "PBE0-D3(BJ) against ωB97M-V": {"on_each_member's_sign": {"agree": 6, "disagree": 0}, "on_each_pair's_order": {"agree": 15, "disagree": 0}, "mean_difference": -0.08, "mean_absolute_difference_as_percent_of_the_mean_size": 0.8, "mean_absolute_difference_in_changes_between_members_as_percent_of_their_mean_size": 6.6}, "r²SCAN-D4 against ωB97M-V": {"on_each_member's_sign": {"agree": 6, "disagree": 0}, "on_each_pair's_order": {"agree": 15, "disagree": 0}, "mean_difference": -0.275, "mean_absolute_difference_as_percent_of_the_mean_size": 2.8, "mean_absolute_difference_in_changes_between_members_as_percent_of_their_mean_size": 20.8}, "B2GP-PLYP-D3(BJ) against ωB97M-V": {"on_each_member's_sign": {"agree": 6, "disagree": 0}, "on_each_pair's_order": {"agree": 15, "disagree": 0}, "mean_difference": 0.337, "mean_absolute_difference_as_percent_of_the_mean_size": 3.4, "mean_absolute_difference_in_changes_between_members_as_percent_of_their_mean_size": 25.2}, "CCSD(T) against ωB97M-V": {"on_each_member's_sign": {"agree": 6, "disagree": 0}, "on_each_pair's_order": {"agree": 15, "disagree": 0}, "mean_difference": -0.07, "mean_absolute_difference_as_percent_of_the_mean_size": 0.7, "mean_absolute_difference_in_changes_between_members_as_percent_of_their_mean_size": 14.1}}}, {"quantity": "the adiabatic ionisation energy, in eV", "methods_and_checks": ["Single points in PySCF, in a triple-zeta basis with diffuse functions (quadruple zeta for CCSD(T)), on ωB97X-D3(BJ) structures, with a shared spin–orbit shift and, unless the value is vertical, zero-point energy. A member may never have been made. Each ion has the lowest form that any start reached. Other isomers weren't searched for, and may lie lower. The check that follows covers only the members that are marked as within it. On 23 measured adiabatic ionisation energies of transition metals' compounds (small oxides, carbonyls, Cp compounds and three monofluorides), ωB97M-V is off by a mean of 0.22 eV (2.9%), which passes the limit of 5% that was set beforehand, as do its trends."], "members": [{"member": "Rh(O)H (X = H)", "ωB97M-V": 9.11, "PBE0-D3(BJ)": 9.06, "r²SCAN-D4": 9.03, "B2GP-PLYP-D3(BJ)": 9.46, "CCSD(T)": 9.13}, {"member": "RhOF (X = F)", "note": "In the reference determinant of B2GP-PLYP-D3(BJ), RhOF⁺ is a mixture of spins (⟨S²⟩ is 1.04, against 0.75 for a pure doublet), which makes B2GP-PLYP-D3(BJ) less sure.", "ωB97M-V": 10.32, "PBE0-D3(BJ)": 10.22, "r²SCAN-D4": 9.99, "B2GP-PLYP-D3(BJ)": 10.36, "CCSD(T)": 10.12}, {"member": "RhOCl (X = Cl)", "note": "The methods disagree on the spin of RhOCl⁺: the quartet is lower in r²SCAN-D4, by up to 0.08 eV. The relaxed RhOCl⁺ is taken as the doublet in every method. In the reference determinant of CCSD(T), RhOCl⁺ is a mixture of spins (⟨S²⟩ is 1.16, against 0.75 for a pure doublet), which makes CCSD(T) and B2GP-PLYP-D3(BJ) less sure.", "ωB97M-V": 10.03, "PBE0-D3(BJ)": 9.93, "r²SCAN-D4": 9.77, "B2GP-PLYP-D3(BJ)": 10.2, "CCSD(T)": 9.95}, {"member": "RhOBr (X = Br)", "note": "The doublet of RhOBr⁺ lies too close to its quartet to be sure of its spin.", "ωB97M-V": 9.81, "PBE0-D3(BJ)": 9.65, "r²SCAN-D4": 9.43, "B2GP-PLYP-D3(BJ)": 9.79, "CCSD(T)": 9.76}, {"member": "RhOI (X = I)", "note": "The doublet of RhOI⁺ lies too close to its quartet to be sure of its spin.", "ωB97M-V": 9.14, "PBE0-D3(BJ)": 9.08, "r²SCAN-D4": 8.92, "B2GP-PLYP-D3(BJ)": 9.28, "CCSD(T)": 9.13}, {"member": "RhO(OH) (X = OH, hydroxo)", "note": "In the reference determinant of CCSD(T), RhO(OH)⁺ is a mixture of spins (⟨S²⟩ is 0.93, against 0.75 for a pure doublet), which makes CCSD(T) and B2GP-PLYP-D3(BJ) less sure.", "ωB97M-V": 9.41, "PBE0-D3(BJ)": 9.36, "r²SCAN-D4": 9.26, "B2GP-PLYP-D3(BJ)": 9.62, "CCSD(T)": 9.35}], "agreement": {"margin": 0.05, "all methods": {"on_each_member's_sign": {"agree": 6, "disagree": 0}, "on_each_pair's_order": {"agree": 14, "disagree": 0, "too_close_to_tell": 1}}, "PBE0-D3(BJ) against ωB97M-V": {"on_each_member's_sign": {"agree": 6, "disagree": 0}, "on_each_pair's_order": {"agree": 14, "disagree": 0, "too_close_to_tell": 1}, "mean_difference": -0.0867, "mean_absolute_difference_as_percent_of_the_mean_size": 0.9, "mean_absolute_difference_in_changes_between_members_as_percent_of_their_mean_size": 8.1}, "r²SCAN-D4 against ωB97M-V": {"on_each_member's_sign": {"agree": 6, "disagree": 0}, "on_each_pair's_order": {"agree": 14, "disagree": 0, "too_close_to_tell": 1}, "mean_difference": -0.237, "mean_absolute_difference_as_percent_of_the_mean_size": 2.5, "mean_absolute_difference_in_changes_between_members_as_percent_of_their_mean_size": 22.8}, "B2GP-PLYP-D3(BJ) against ωB97M-V": {"on_each_member's_sign": {"agree": 6, "disagree": 0}, "on_each_pair's_order": {"agree": 14, "disagree": 0, "too_close_to_tell": 1}, "mean_difference": 0.148, "mean_absolute_difference_as_percent_of_the_mean_size": 1.6, "mean_absolute_difference_in_changes_between_members_as_percent_of_their_mean_size": 26.2}, "CCSD(T) against ωB97M-V": {"on_each_member's_sign": {"agree": 6, "disagree": 0}, "on_each_pair's_order": {"agree": 14, "disagree": 0, "too_close_to_tell": 1}, "mean_difference": -0.0633, "mean_absolute_difference_as_percent_of_the_mean_size": 0.7, "mean_absolute_difference_in_changes_between_members_as_percent_of_their_mean_size": 14.5}}}, {"quantity": "the adiabatic electron affinity, in eV", "methods_and_checks": ["Single points in PySCF, in a triple-zeta basis with diffuse functions (quadruple zeta for CCSD(T)), on ωB97X-D3(BJ) structures, with a shared spin–orbit shift and, unless the value is vertical, zero-point energy. A member may never have been made. Each ion has the lowest form that any start reached. Other isomers weren't searched for, and may lie lower. The check that follows covers only the members that are marked as within it. On 36 measured adiabatic electron affinities of transition metals' compounds (mostly oxides and carbonyls, with only two halides), ωB97M-V is off by a mean of 0.20 eV (9.8%), which passes the limit of 12% that was set beforehand, as do its trends."], "members": [{"member": "Rh(O)H (X = H)", "note": "The quartet of Rh(O)H⁻ lies too close to its doublet to be sure of its spin.", "ωB97M-V": 1.75, "PBE0-D3(BJ)": 1.68, "r²SCAN-D4": 1.75, "B2GP-PLYP-D3(BJ)": 1.72, "CCSD(T)": 1.88}, {"member": "RhOF (X = F)", "ωB97M-V": 2.69, "PBE0-D3(BJ)": 2.68, "r²SCAN-D4": 2.7, "B2GP-PLYP-D3(BJ)": 2.71, "CCSD(T)": 2.73}, {"member": "RhOCl (X = Cl)", "ωB97M-V": 3.04, "PBE0-D3(BJ)": 2.91, "r²SCAN-D4": 2.78, "B2GP-PLYP-D3(BJ)": 2.86, "CCSD(T)": 2.94}, {"member": "RhOBr (X = Br)", "ωB97M-V": 3.06, "PBE0-D3(BJ)": 2.92, "r²SCAN-D4": 2.78, "B2GP-PLYP-D3(BJ)": 2.84, "CCSD(T)": 2.96}, {"member": "RhOI (X = I)", "ωB97M-V": 3.08, "PBE0-D3(BJ)": 2.9, "r²SCAN-D4": 2.75, "B2GP-PLYP-D3(BJ)": 2.78, "CCSD(T)": 2.93}, {"member": "RhO(OH) (X = OH, hydroxo)", "ωB97M-V": 2.34, "PBE0-D3(BJ)": 2.22, "r²SCAN-D4": 2.07, "B2GP-PLYP-D3(BJ)": 2.22, "CCSD(T)": 2.24}], "agreement": {"margin": 0.05, "all methods": {"on_each_member's_sign": {"agree": 6, "disagree": 0}, "on_each_pair's_order": {"agree": 11, "disagree": 0, "too_close_to_tell": 4}}, "PBE0-D3(BJ) against ωB97M-V": {"on_each_member's_sign": {"agree": 6, "disagree": 0}, "on_each_pair's_order": {"agree": 12, "disagree": 0, "too_close_to_tell": 3}, "mean_difference": -0.108, "mean_absolute_difference_as_percent_of_the_mean_size": 4.1, "mean_absolute_difference_in_changes_between_members_as_percent_of_their_mean_size": 11.7}, "r²SCAN-D4 against ωB97M-V": {"on_each_member's_sign": {"agree": 6, "disagree": 0}, "on_each_pair's_order": {"agree": 11, "disagree": 0, "too_close_to_tell": 4}, "mean_difference": -0.188, "mean_absolute_difference_as_percent_of_the_mean_size": 7.2, "mean_absolute_difference_in_changes_between_members_as_percent_of_their_mean_size": 27.8}, "B2GP-PLYP-D3(BJ) against ωB97M-V": {"on_each_member's_sign": {"agree": 6, "disagree": 0}, "on_each_pair's_order": {"agree": 12, "disagree": 0, "too_close_to_tell": 3}, "mean_difference": -0.138, "mean_absolute_difference_as_percent_of_the_mean_size": 5.5, "mean_absolute_difference_in_changes_between_members_as_percent_of_their_mean_size": 24.3}, "CCSD(T) against ωB97M-V": {"on_each_member's_sign": {"agree": 6, "disagree": 0}, "on_each_pair's_order": {"agree": 12, "disagree": 0, "too_close_to_tell": 3}, "mean_difference": -0.0467, "mean_absolute_difference_as_percent_of_the_mean_size": 3.9, "mean_absolute_difference_in_changes_between_members_as_percent_of_their_mean_size": 19.9}}}, {"quantity": "the peak of the total cross section for ionisation by electrons, in Å²", "methods_and_checks": ["The binary-encounter-Bethe (BEB) model, on PySCF's Hartree–Fock orbitals with its threshold moved to DFT's ionisation energy, or on G₀W₀'s levels from ωB97X-D3(BJ). Both have core potentials beyond Ne. On 1 measured peak cross section of a transition metal's compound, BEB on Hartree–Fock's levels is off by 0.30 Å² (2.0%), but that is too few to judge."], "members": [{"member": "Rh(O)H (X = H)", "BEB on Hartree–Fock's levels": 6.84, "BEB on G₀W₀'s levels": 8.22}, {"member": "RhOF (X = F)", "BEB on Hartree–Fock's levels": 7.11, "BEB on G₀W₀'s levels": 8.47}, {"member": "RhOCl (X = Cl)", "BEB on Hartree–Fock's levels": 8.96, "BEB on G₀W₀'s levels": 10.5}, {"member": "RhOBr (X = Br)", "BEB on Hartree–Fock's levels": 9.84, "BEB on G₀W₀'s levels": 11.3}, {"member": "RhOI (X = I)", "BEB on Hartree–Fock's levels": 11.1, "BEB on G₀W₀'s levels": 12.5}, {"member": "RhO(OH) (X = OH, hydroxo)", "BEB on Hartree–Fock's levels": 7.8, "BEB on G₀W₀'s levels": 9.47}], "agreement": {"BEB on G₀W₀'s levels against BEB on Hartree–Fock's levels": {"on_each_member's_sign": {"agree": 6, "disagree": 0}, "on_each_pair's_order": {"agree": 15, "disagree": 0}, "mean_difference": 1.47, "mean_absolute_difference_as_percent_of_the_mean_size": 17.1, "mean_absolute_difference_in_changes_between_members_as_percent_of_their_mean_size": 6.8}}}, {"quantity": "the mean static electronic polarisability, in Å³", "methods_and_checks": ["ωB97M-V without its VV10 term, in PySCF, with all electrons in x2c-TZVPPall and diffuse functions. The polarisability is the electronic part alone, from the dipole in small static fields. The check that follows covers only the members that are marked as within it. On 16 measured polarisabilities (of hydrides, halides, three metallocenes and OsO4), ωB97M-V is off by a mean of 0.31 Å³ (3.6%), which passes the limit of 6% that was set beforehand, as do its trends."], "members": [{"member": "Rh(O)H (X = H)", "ωB97M-V": 6.14}, {"member": "RhOF (X = F)", "ωB97M-V": 5.01}, {"member": "RhOCl (X = Cl)", "ωB97M-V": 7.87}, {"member": "RhOBr (X = Br)", "ωB97M-V": 9.18}, {"member": "RhOI (X = I)", "ωB97M-V": 11.4}, {"member": "RhO(OH) (X = OH, hydroxo)", "ωB97M-V": 6.45}]}]}